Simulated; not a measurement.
{"formula": "V2MoPd9", "space_group": "P4/mmm", "property": "relaxed structure and formation energy", "method": {"name": "r²SCAN", "program": "dft", "known_error": "On magnetic metals in our tests, it missed measured formation enthalpies by 0.08 eV per atom and volumes by 2% on average. Its competing phases and elements may have used any of our builds. Put on one zero, their energies agreed within 0.13 meV per atom in nine of ten, but about one magnetic run in fifty ended in another state."}, "notes": ["A learned potential took the relaxation's first steps, and DFT finished it. No distortion of lower symmetry was looked for, except any that an order of spins or orbitals brings, so the crystal may be unstable against one.", "The hull is built from a list of measured and predicted phases of these elements, in the same method. Most of those were relaxed by a learned potential and then loosely by DFT, which in a few left the potential's cell as it was.", "In our tests the cohesive energies of 22 transition metals missed by 0.4 eV per atom on average, and a compound carries its elements' errors in proportion.", "The states at the Fermi level are averaged over about 0.1 eV.", "A label such as Pd1 counts that element's sites, in the structure's order.", "The formation energy is relative to bcc V, bcc Mo and fcc Pd (ferromagnetic in r²SCAN, unlike the real metal; the moments lower that metal by about 10 meV per Pd atom).", "Our list of phases has no other structure of this formula, so none was compared.", "r²SCAN can give a metal moments that are too large, or that the real one lacks, and can choose the wrong order."], "values": {"formation_energy_eV_per_atom": -0.176, "energy_above_hull_meV_per_atom": 38, "cohesive_energy_eV_per_atom": 4.5, "band_gap_eV": 0.0, "states_at_fermi_level_per_eV_per_atom": 0.66, "unenhanced_sommerfeld_coefficient_mJ_per_K2_per_mol_of_atoms": 1.57, "density_g_per_cm3": 10.81, "volume_Å3_per_atom": 14.8, "magnetic_order": "antiferromagnetic", "kind_of_order_is_decided_in_this_method": true, "net_moment_μB_per_formula_unit": 0.0, "dimensions_of_bonding": 3, "is_polar": false, "nearest_neighbours_Å": {"V–Pd": 2.71, "Pd–Pd": 2.74, "Mo–Pd": 2.76}, "neighbours": {"V": "12 Pd (4 at 2.71, 4 at 2.77 and 4 at 2.78 Å) [cuboctahedron]", "Mo": "12 Pd (8 at 2.76 and 4 at 2.77 Å) [cuboctahedron]", "Pd1": "8 Pd at 2.76 Å and 4 Mo at 2.77 Å [cuboctahedron]", "Pd2": "4 V at 2.71 Å and 8 Pd (4 at 2.75 and 4 at 2.77 Å) [cuboctahedron]", "Pd3": "8 Pd (4 at 2.74 and 4 at 2.75 Å) and 4 V at 2.77 Å [cuboctahedron]", "Pd4": "8 Pd (2 at 2.74, 2 at 2.76 and 4 at 2.77 Å), 2 Mo at 2.76 Å and 2 V at 2.78 Å [cuboctahedron]"}, "shortest_distances_of_other_pairs_Å": {"V–V": 3.77, "Mo–Mo": 3.91, "V–Mo": 3.92}, "lowest_mixture_of_other_formulas": [{"formula": "VPd3", "space_group": "I4/mmm", "share_of_atoms": 0.5, "formation_energy_eV_per_atom": -0.278, "structure_is_from": "the Materials Project"}, {"formula": "MoPd2", "space_group": "Immm", "share_of_atoms": 0.25, "formation_energy_eV_per_atom": -0.079, "structure_is_from": "the Materials Project"}, {"formula": "VPd5", "space_group": "Cmmm", "share_of_atoms": 0.25, "formation_energy_eV_per_atom": -0.224, "structure_is_from": "Alexandria"}], "energy_above_that_mixture_meV_per_atom": 38}, "structure": {"cell": {"a": 3.911, "c": 11.612}, "sites": [["V", "2g", 0, 0, 0.3379], ["Mo", "1a", 0, 0, 0], ["Pd", "1c", 0.5, 0.5, 0], ["Pd", "2e", 0, 0.5, 0.5], ["Pd", "2h", 0.5, 0.5, 0.3331], ["Pd", "4i", 0, 0.5, 0.1672]], "relaxed_in": "r²SCAN", "before_relaxation": {"source": "a calculated one from the Alexandria database", "space_group": "P4/mmm", "cell": {"a": 3.921, "c": 11.765}, "sites": [["V", "2g", 0, 0, 0.3376], ["Mo", "1a", 0, 0, 0], ["Pd", "1c", 0.5, 0.5, 0], ["Pd", "2e", 0, 0.5, 0.5], ["Pd", "2h", 0.5, 0.5, 0.3335], ["Pd", "4i", 0, 0.5, 0.1669]]}}, "run_times": {"relaxation_and_ground_state": ["The learned potential PET-OMat, first guess at the structure, which DFT may not use (12 atoms): 7 s on 4 vCPUs (Intel Xeon).", "r²SCAN single point, 5 runs (12 atoms): from 20 s (256 k-points, light settings) to 77 s (256 k-points, spin-polarised, light settings) on 4 vCPUs (Intel Xeon), summing to 3.4 min.", "r²SCAN single point, 10 runs (spin-polarised): from 15 s to 77 s (both of those: 24 atoms, 128 k-points, light settings) on 16 vCPUs, summing to 6.2 min.", "r²SCAN relaxation, 3 runs (spin-polarised): from 26 s (12 atoms, 200 k-points, 5 steps) to 70 s (24 atoms, 100 k-points, 4 steps) on 16 vCPUs (Intel Xeon), summing to 2.4 min.", "r²SCAN single point (24 atoms, 128 k-points, spin-polarised, light settings): 9.1 min on 16 vCPUs (Intel Xeon).", "r²SCAN single point with band energies (24 atoms, 243 k-points, bands at 65 k-points, spin-polarised): 1.8 min on 16 vCPUs (Intel Xeon).", "Together these used 5.4 vCPU-hours."]}}